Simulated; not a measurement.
{"formula": "Ba4RhIn", "space_group": "C2/c", "property": "relaxed structure and formation energy", "method": {"name": "r²SCAN", "program": "dft", "known_error": "On alloys and other crystals with few anions or none in our tests, it missed measured formation enthalpies by 0.05 eV per atom and volumes by 1.5% on average. Its competing phases and elements may have used any of our builds. Put on one zero, their energies agreed within 0.13 meV per atom in nine of ten, but about one magnetic run in fifty ended in another state."}, "notes": ["A learned potential took the relaxation's first steps, and DFT finished it. No distortion of lower symmetry was looked for, except any that an order of spins or orbitals brings, so the crystal may be unstable against one.", "The hull is built from a list of measured and predicted phases of these elements, in the same method. Most of those were relaxed by a learned potential and then loosely by DFT, which in a few left the potential's cell as it was.", "In our tests the cohesive energies of 22 transition metals missed by 0.4 eV per atom on average, and a compound carries its elements' errors in proportion.", "The states at the Fermi level are averaged over about 0.1 eV.", "A label such as Ba1 counts that element's sites, in the structure's order.", "The formation energy is relative to bcc Ba, fcc Rh and tetragonal In.", "Our list of phases has no other structure of this formula, so none was compared."], "caution": "Some of these results are doubtful; see the notes after them.", "values": {"formation_energy_eV_per_atom": -0.317, "energy_above_hull_meV_per_atom": 25, "cohesive_energy_eV_per_atom": 2.98, "band_gap_eV": 0.0, "states_at_fermi_level_per_eV_per_atom": 0.5, "unenhanced_sommerfeld_coefficient_mJ_per_K2_per_mol_of_atoms": 1.18, "density_g_per_cm3": 5.3, "volume_Å3_per_atom": 40.04, "magnetic_order": "ferromagnetic", "kind_of_order_is_decided_in_this_method": false, "net_moment_μB_per_formula_unit": 0.11, "dimensions_of_bonding": 3, "is_polar": false, "nearest_neighbours_Å": {"Ba–Rh": 3.08, "Ba–In": 3.66}, "neighbours": {"Ba1": "2 Rh at 3.08 and 3.10 Å (68° apart), 2 In at 3.67 and 3.72 Å and 7 Ba at 3.90 to 4.10 Å", "Ba2": "2 Rh at 3.41 and 3.50 Å, 3 In (1 at 3.66, 1 at 3.86 and 1 at 4.22 Å) and 7 Ba at 3.90 to 4.13 Å", "Rh": "8 Ba at 3.08 to 3.50 Å and 2 Rh at 3.45 Å", "In": "10 Ba at 3.66 to 4.22 Å"}, "lowest_mixture_of_other_formulas": [{"formula": "Ba3Rh", "space_group": "C2/m", "share_of_atoms": 0.667, "formation_energy_eV_per_atom": -0.224, "structure_is_by_analogy": true}, {"formula": "BaIn", "space_group": "Cmcm", "share_of_atoms": 0.333, "formation_energy_eV_per_atom": -0.579, "structure_is_from": "the Materials Project"}], "energy_above_that_mixture_meV_per_atom": 25}, "structure": {"cell": {"a": 9.969, "b": 14.764, "c": 6.892, "beta": 108.68}, "sites": [["Ba", "8f", 0.1092, 0.1592, 0.0476], ["Ba", "8f", 0.2066, 0.423, 0.3763], ["Rh", "4e", 0, 0, 0.25], ["In", "4e", 0, 0.6319, 0.25]], "relaxed_in": "r²SCAN", "before_relaxation": {"source": "a calculated one from the Alexandria database", "space_group": "C2/c", "cell": {"a": 9.996, "b": 14.846, "c": 6.991, "beta": 108.07}, "sites": [["Ba", "8f", 0.1097, 0.162, 0.0457], ["Ba", "8f", 0.2087, 0.4229, 0.3821], ["Rh", "4e", 0, 0.0003, 0.25], ["In", "4e", 0, 0.6308, 0.25]]}}, "notes_on_the_results": {"notes": ["In a separate calculation of its elastic constants at 0 K, a strain lowered the structure's energy, so it came out mechanically unstable. These values are for it undistorted.", "The relaxed crystal is itself among the listed phases, one from Alexandria.", "The magnetic order is undecided, since no order with opposed spins was tried. DFT often gives a metal weak moments that the real one lacks, so this one's may not be real."]}, "run_times": {"relaxation_and_ground_state": ["The learned potential PET-MAD, first guess at the structure, which DFT may not use (12 atoms): 18 s on 4 vCPUs (AMD EPYC).", "r²SCAN single point, 2 runs (12 atoms): 17 s (80 k-points, light settings) and 35 s (24 k-points, spin-polarised) on 4 vCPUs (AMD EPYC).", "r²SCAN single point, 2 runs (12 atoms, 80 k-points, spin-polarised, light settings): 17 to 18 s each on 16 vCPUs (AMD EPYC).", "r²SCAN relaxation, 3 runs (12 atoms): from 24 s (200 k-points, 4 steps) to 75 s (96 k-points, spin-polarised, 7 steps) on 16 vCPUs (AMD EPYC), summing to 2.6 min.", "r²SCAN single point with band energies (12 atoms, 200 k-points, bands at 159 k-points, spin-polarised): 85 s on 16 vCPUs (AMD EPYC).", "Together these used 78 vCPU-minutes."]}}